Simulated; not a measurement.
{"formula": "SrAg2Te2", "space_group": "P-3m1", "property": "refractive index and optical absorption", "method": {"name": "r²SCAN+rVV10 by independent particles, moved to HSE06's gap, without excitons, local fields, phonons or spin–orbit coupling", "program": "dft", "known_error": "In our tests on 54 crystals with direct gaps over 1.2 eV, it missed the refractive index measured below the gap by 3% on average, while Abbe numbers were about a quarter too high, and absorption near the edge was often only half the measured."}, "notes": ["If p, d or f levels of Te form a band edge, spin–orbit coupling mixes them, which can shrink the spread between polarisations.", "The onsets share the error of HSE06's gap. In our tests on 80 compounds of Cu or Ag, HSE06 missed the measured gap by 0.35 eV on average, and was usually too narrow.", "The remaining notes are on the crystal's structure and ground state.", "r²SCAN+rVV10 puts Cu's and Ag's filled d levels too high, so such a compound's gap is typically 0.6 to 1.1 eV too narrow, and can close.", "With spin–orbit coupling a gap in r²SCAN+rVV10 is usually too narrow, so it needn't be nearer the real one than the gap without."], "caution": "Some of these results are doubtful; see the notes after them.", "values": {"refractive_index_at_long_wavelengths": 2.76, "electronic_permittivity": 7.61, "refractive_index_at_589_nm": 3.14, "refractive_index_at_589_nm_by_polarisation": {"across c": 3.12, "along c": 3.19}, "birefringence_at_long_wavelengths": 0.009, "birefringence_at_589_nm": 0.065, "abbe_number": null, "onset_of_direct_absorption_at_1_per_μm_eV": 1.86, "onset_above_band_gap_eV": 0.09, "onset_of_direct_absorption_at_10_per_μm_eV": 2.76, "direct_absorption_at_589_nm_per_μm": 3.2, "efficiency_of_an_ideal_solar_cell_0.5_μm_thick_by_direct_absorption_percent": 24.7}, "structure": {"cell": {"a": 4.661, "c": 7.665}, "sites": [["Ag", "2d", "1/3", "2/3", 0.3789], ["Sr", "1a", 0, 0, 0], ["Te", "2d", "1/3", "2/3", 0.7525]], "relaxed_in": "r²SCAN+rVV10", "starting_structure": "a calculated one from the Open Quantum Materials Database"}, "ground_state": {"method": "r²SCAN+rVV10", "program": "dft", "energy_above_hull_meV_per_atom": 21, "magnetic_order": "none"}, "notes_on_the_results": {"notes": ["Every transition is moved up by 0.38 eV, which makes the least direct gap 1.77 eV, as in HSE06. That is also its band gap.", "The transition across r²SCAN+rVV10's least direct gap, at Γ, is allowed: its Kane energy 2|p|²/m is 5.20 eV, as a mean over polarisations (7.8 across c and 0.00 along c). That is summed over the 2 transitions within about 0.03 eV of the lowest. Another strong transition lies only 0.14 eV higher, and isn't counted.", "Some polarisation reaches 1 per μm at 1.81 eV, and at 1.93 eV all of them do, a spread of 0.12 eV. By axis, it is first reached at 1.81 eV across c and 1.93 eV along c.", "Up to 9 eV, the mean ε₂, smoothed, has a peak of 12 at 4.4 eV.", "Light of 589 nm lies above the direct gap, so the index there is the real part of a complex one, which we haven't tested and which can change fast with the wavelength. The mean index rises by 0.1761 from 656 to 486 nm, for an Abbe number of 12.2, which doesn't count, since the crystal absorbs at or near those wavelengths.", "Sunlight (AM1.5G) offers 20.5 mA/cm² above the band gap of 1.77 eV, of which a film 500 nm thick on a mirror, with no reflection at its front, absorbs 18.3. With only the radiative loss of a perfect absorber with that gap, a film's efficiency would be 24.7%.", "Spin–orbit coupling, which is left out, narrows the least direct gap by 0.26 eV, and may move the onsets by as much. The absorption at 589 nm could then be much stronger.", "The remaining notes are on the crystal's structure and ground state.", "Learned potentials relaxed some other structures of this formula and put them higher, and DFT didn't calculate them, so one may still be lower."]}, "run_times": {"this_property": ["HSE06 single point (5 atoms, 144 k-points): 10 s on 16 vCPUs (AMD EPYC).", "r²SCAN+rVV10 single point with independent-particle optics, 2 runs (5 atoms, 144 k-points): 14 s (1 k-point for the optics, 14 empty bands) and 4.8 min (32 empty bands) on 4 vCPUs (AMD EPYC).", "Together these used 23 vCPU-minutes."]}}